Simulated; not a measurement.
{"formula": "Mn2Ti3V(PO4)6", "space_group": "P1", "property": "refractive index and optical absorption", "method": {"name": "r²SCAN+U by independent particles, moved to HSE06's gap, without excitons, local fields, phonons or spin–orbit coupling", "program": "dft", "known_error": "We have no test on magnets, and in our tests on 54 other crystals with direct gaps over 1.2 eV, it missed the refractive index measured below the gap by 3% on average."}, "notes": ["HSE06 can hold up moments and open a false gap in a compound that is really a metal, as many with one d electron or a mixed valence are.", "The onsets share the error of HSE06's gap. In our tests on 44 magnetic insulators of 3d metals, HSE06 missed the measured gap, mostly an edge of absorption, by 0.7 eV on average, and was usually too wide.", "The remaining notes are on the crystal's structure and ground state.", "In our tests on oxides, the gap in r²SCAN with a U missed measured ones by 0.5 eV on average, and was about as often too wide as too narrow.", "r²SCAN+U can choose the wrong magnetic order, or give one to a crystal that really has none.", "With a U, an order of the d orbitals can distort a crystal far more than it really does."], "caution": "Some of these results are doubtful; see the notes after them.", "structure": {"cell": {"a": 8.551, "b": 8.566, "c": 8.581, "alpha": 60.19, "beta": 60.33, "gamma": 60.32}, "sites": [["Mn", "1a", 0, 0, 0], ["Mn", "1a", 0.4985, 0.4999, 0.4966], ["Ti", "1a", 0.146, 0.1474, 0.1464], ["Ti", "1a", 0.3563, 0.3589, 0.3569], ["Ti", "1a", 0.8524, 0.8545, 0.8531], ["V", "1a", 0.6413, 0.6407, 0.6397], ["P", "1a", 0.0372, 0.4563, 0.7523], ["P", "1a", 0.2497, 0.9575, 0.5458], ["P", "1a", 0.4538, 0.7541, 0.0374], ["P", "1a", 0.5458, 0.2512, 0.9563], ["P", "1a", 0.7517, 0.0384, 0.4548], ["P", "1a", 0.9554, 0.5468, 0.2488], ["O", "1a", 0.0088, 0.385, 0.1807], ["O", "1a", 0.0605, 0.2625, 0.9158], ["O", "1a", 0.0858, 0.9337, 0.7388], ["O", "1a", 0.1113, 0.5152, 0.3075], ["O", "1a", 0.1827, 0.0101, 0.3834], ["O", "1a", 0.2296, 0.4497, 0.5911], ["O", "1a", 0.2595, 0.9175, 0.0638], ["O", "1a", 0.3079, 0.1136, 0.5143], ["O", "1a", 0.3834, 0.1846, 0.007], ["O", "1a", 0.4112, 0.7651, 0.5514], ["O", "1a", 0.4471, 0.5924, 0.2301], ["O", "1a", 0.4861, 0.6998, 0.8797], ["O", "1a", 0.5139, 0.3088, 0.1123], ["O", "1a", 0.5524, 0.4128, 0.7634], ["O", "1a", 0.5902, 0.2308, 0.4481], ["O", "1a", 0.6145, 0.8221, 0.989], ["O", "1a", 0.6962, 0.8802, 0.4867], ["O", "1a", 0.7395, 0.0877, 0.932], ["O", "1a", 0.7629, 0.5518, 0.4086], ["O", "1a", 0.8198, 0.9887, 0.6153], ["O", "1a", 0.8802, 0.4901, 0.6934], ["O", "1a", 0.9152, 0.0634, 0.2615], ["O", "1a", 0.9329, 0.7406, 0.0847], ["O", "1a", 0.9872, 0.6167, 0.8202]], "relaxed_in": "r²SCAN+U (U = 1.7 eV on Mn, 1.4 eV on Ti and 1 eV on V)", "starting_structure": "a calculated one from the Materials Project"}, "values": {"refractive_index_at_long_wavelengths": 1.85, "electronic_permittivity": 3.42, "refractive_index_at_589_nm": 1.75, "refractive_index_at_589_nm_by_polarisation": {"at 34° from c": 1.65, "at 57° from a": 1.8, "at 55° from b": 1.81}, "birefringence_at_long_wavelengths": 0.153, "birefringence_at_589_nm": 0.164, "abbe_number": null, "onset_of_direct_absorption_at_1_per_μm_eV": 1.65, "onset_above_band_gap_eV": 0.0, "onset_of_direct_absorption_at_10_per_μm_eV": 1.65, "direct_absorption_at_589_nm_per_μm": 0.077, "efficiency_of_an_ideal_solar_cell_0.5_μm_thick_by_direct_absorption_percent": 14.0}, "ground_state": {"method": "r²SCAN+U", "program": "dft", "energy_above_hull_meV_per_atom": 0, "magnetic_order": "antiferromagnetic", "kind_of_order_is_decided_in_this_method": false}, "notes_on_the_results": {"notes": ["Every transition is moved up by 0.84 eV, which makes the least direct gap 1.65 eV, as in HSE06. That is also its band gap.", "The transition across r²SCAN+U's least direct gap is weak: its Kane energy 2|p|²/m is 0.04 eV, as a mean over polarisations. No transition at that point up to 3.0 eV higher has a mean Kane energy of 1 eV. But absorption is strong just above that gap, so the transition across the least direct gap doesn't describe the edge.", "Some polarisation reaches 1 per μm at 1.65 eV, and at 1.90 eV all of them do, a spread of 0.25 eV. The first polarisation lies at 33° from c and the last at 39° from b, 66° apart. In between, the strongest absorption falls back to 1.4 per μm, at 1.86 eV.", "Up to 9 eV, the mean ε₂, smoothed by 0.1 eV, has 5 peaks, of which the lowest in energy and the most prominent are 0.48 at 2.9 eV, 2.6 at 5.0 eV, 1.8 at 5.9 eV and 2.0 at 6.9 eV.", "Light of 589 nm lies above the direct gap, so the index there is the real part of a complex one, which we haven't tested and which can change fast with the wavelength. The mean index rises by 0.1990 from 656 to 486 nm, for an Abbe number of 3.8, which doesn't count, since the crystal absorbs at or near those wavelengths.", "Sunlight (AM1.5G) offers 24.0 mA/cm² above the band gap of 1.65 eV, of which a film 500 nm thick on a mirror, with no reflection at its front, absorbs 11.4. With only the radiative loss of a perfect absorber with that gap, a film's efficiency would be 14.0%. That is as uncertain as the absorption near the edge.", "The shift exceeds the gap that it corrects, so the strength of the absorption near the edge is uncertain. Where that absorption is strong, the index is uncertain too, even at long wavelengths. In a magnet one shift for all transitions is crude, and those within an ion's own shell, which colour many such crystals, are missing.", "The remaining notes are on the crystal's structure and ground state.", "The crystal's structure is within 0.1 Å of space group R3.", "The crystal's relaxation began in space group R3 with 36 atoms in the primitive cell, and didn't keep that symmetry.", "The magnetic order is undecided, since the lowest states are too close to rank with confidence."]}, "run_times": {"this_property": ["HSE06 single point with band energies (72 atoms, 4 k-points, bands at 4 k-points, spin-polarised): 3.2 min on 32 vCPUs (AMD EPYC).", "r²SCAN+U single point with independent-particle optics (72 atoms, 45 k-points, 511 bands, k·p interpolation between the k-points, spin-polarised): 12 min on 16 vCPUs (AMD EPYC).", "r²SCAN+U single point with independent-particle optics (72 atoms, 45 k-points, 1 k-point for the optics, 149 empty bands, spin-polarised): 24 min on 16 vCPUs (AMD EPYC).", "Together these used 11 vCPU-hours."]}}